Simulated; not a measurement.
{"formula": "LiCo(PO4)F", "space_group": "P-1", "property": "relaxed structure and formation energy", "method": {"name": "r²SCAN+U (U = 2.3 eV on Co)", "program": "dft", "known_error": "On oxides and halides with a U in our tests, it missed measured formation enthalpies by 0.03 eV per atom and volumes by 1% on average. Its competing phases and elements may have used any of our builds. Put on one zero, their energies agreed within 0.13 meV per atom in nine of ten, but about one magnetic run in fifty ended in another state."}, "notes": ["A learned potential took the relaxation's first steps, and DFT finished it. No distortion of lower symmetry was looked for, except any that an order of spins or orbitals brings, so the crystal may be unstable against one.", "The hull is built from a list of measured and predicted phases of these elements, in the same method. Most of those were relaxed by a learned potential and then loosely by DFT, which in a few left the potential's cell as it was.", "The energies of the metals with a U, and of O₂, F₂ and Cl₂, each have a shift that is fitted to measured formation enthalpies.", "In our tests on fluorides of Cr and Co, the method favoured the metal's higher valence by about 0.2 eV per metal atom, which bears on the energy above the hull.", "A label such as Co1 counts that element's sites, in the structure's order.", "The formation energy is relative to bcc Li, Co's fitted energy, black P (measured enthalpies usually start from red P or else from white P, which lies higher), O₂'s fitted energy and F₂'s fitted energy.", "Our list of phases has no other structure of this formula, so none was compared.", "Its gap is called direct or indirect in the zone of the magnetic cell, which is twice as large as the crystal's primitive cell and folds its bands.", "In our tests on oxides, the gap in r²SCAN with a U missed measured ones by 0.5 eV on average, and was about as often too wide as too narrow.", "r²SCAN+U can choose the wrong magnetic order, or give one to a crystal that really has none."], "caution": "Some of these results are doubtful; see the notes after them.", "values": {"formation_energy_eV_per_atom": -2.244, "energy_above_hull_meV_per_atom": 18, "band_gap_eV": 1.59, "gap_is_direct": true, "least_direct_gap_eV": 1.59, "density_g_per_cm3": 3.5, "volume_Å3_per_atom": 10.67, "magnetic_order": "antiferromagnetic", "kind_of_order_is_decided_in_this_method": false, "net_moment_μB_per_formula_unit": 0.0, "dimensions_of_bonding": 3, "is_polar": false, "nearest_neighbours_Å": {"P–O": 1.53, "Co–O": 1.87, "Li–F": 1.88}, "neighbours": {"Li": "1 F at 1.88 Å and 4 O at 2.00 to 2.25 Å", "Co1 and Co2": "4 O at 1.87 to 2.05 Å and 2 F at 1.98 to 1.99 Å [CoO₄F₂ octahedron, angles 85 to 95°]", "P": "4 O (2 at 1.53 and 2 at 1.55 Å)", "O1": "1 P at 1.55 Å, 2 Li at 2.05 and 2.15 Å and 1 Co at 2.05 Å", "O2": "1 P at 1.55 Å, 1 Co at 1.87 Å (P–O–Co 149°) and 1 Li at 2.25 Å", "O3": "1 P at 1.53 Å, 1 Li at 2.00 Å and 1 Co at 2.02 Å", "O4": "1 P at 1.53 Å and 1 Co at 1.90 Å (P–O–Co 147°)", "F": "1 Li at 1.88 Å and 2 Co at 1.98 and 1.99 Å"}, "shortest_distances_of_other_pairs_Å": {"Li–Li": 2.94, "Li–Co": 2.96, "Co–Co": 3.63}, "lowest_mixture_of_other_formulas": [{"formula": "Co2P2O7", "space_group": "P2_1/c", "share_of_atoms": 0.688, "formation_energy_eV_per_atom": -2.133, "structure_is_from": "the Materials Project"}, {"formula": "LiF", "space_group": "Fm-3m", "share_of_atoms": 0.25, "formation_energy_eV_per_atom": -3.182, "structure_is_from": "the Materials Project"}, {"formula": "O2", "share_of_atoms": 0.062}], "energy_above_that_mixture_meV_per_atom": 18}, "structure": {"cell": {"a": 5.099, "b": 5.276, "c": 7.27, "alpha": 110.36, "beta": 105.13, "gamma": 98.62}, "sites": [["Li", "2i", 0.0709, 0.4315, 0.8083], ["Co", "1a", 0, 0, 0], ["Co", "1h", 0.5, 0.5, 0.5], ["P", "2i", 0.4471, 0.1242, 0.7668], ["O", "2i", 0.2324, 0.767, 0.1131], ["O", "2i", 0.2921, 0.1522, 0.9271], ["O", "2i", 0.341, 0.3128, 0.6614], ["O", "2i", 0.3693, 0.8187, 0.6115], ["F", "2i", 0.132, 0.3312, 0.2688]], "relaxed_in": "r²SCAN+U (U = 2.3 eV on Co)", "before_relaxation": {"source": "a calculated one from the Materials Project", "space_group": "P-1", "cell": {"a": 5.169, "b": 5.351, "c": 7.332, "alpha": 110, "beta": 105.1, "gamma": 99.13}, "sites": [["Li", "2i", 0.0769, 0.4322, 0.8092], ["Co", "1a", 0, 0, 0], ["Co", "1h", 0.5, 0.5, 0.5], ["P", "2i", 0.446, 0.12, 0.7646], ["O", "2i", 0.2356, 0.7706, 0.1113], ["O", "2i", 0.2847, 0.1544, 0.9213], ["O", "2i", 0.3486, 0.3106, 0.6581], ["O", "2i", 0.3631, 0.8167, 0.6124], ["F", "2i", 0.1321, 0.3329, 0.2684]]}}, "notes_on_the_results": {"notes": ["Through its 4 O and 1 F, Li shares edges with 1 Li, 2 Co and 1 P, and corners with 2 Co and 2 P. Through its 4 O and 2 F, Co1 shares edges with 4 Li, and corners with 2 Co (Co–F–Co 132°) and 4 P. Through its 4 O and 2 F, Co2 shares corners with 4 Li, 2 Co (Co–F–Co 132°) and 4 P. Through its 4 O, P shares an edge with 1 Li, and corners with 2 Li and 4 Co.", "Occupations of the d shells' natural orbitals, out of 1 for each spin, with U = 2.3 eV on Co: Co1, majority 1.00 × 3, 0.99 × 2 and minority 1.00, 0.34, 0.19, 0.17, 0.14; Co2, majority 1.00 × 3, 0.99 × 2 and minority 1.00, 0.34, 0.20, 0.14, 0.12.", "The electrons with a U may settle in several states, and this is the lowest that a search found in this cell."]}, "run_times": {"relaxation_and_ground_state": ["The learned potential PET-OMat, first guess at the structure, which DFT may not use (16 atoms): 10 s on 4 vCPUs (AMD EPYC).", "r²SCAN+U single point, 5 runs (16 atoms): from 7 s (60 k-points, light settings) to 2.0 min (270 k-points, spin-polarised) on 4 vCPUs (Intel Xeon), summing to 4.2 min.", "r²SCAN+U single point, 21 runs (spin-polarised): from 4 s (16 atoms, 60 k-points, light settings) to 23 s (32 atoms, 36 k-points, light settings) on 16 vCPUs, summing to 3.5 min.", "r²SCAN+U search for the lowest filling of the orbitals, 2 runs (spin-polarised, light settings): 20 s (32 atoms, 8 k-points) and 28 s (16 atoms, 18 k-points) on 4 vCPUs (AMD EPYC).", "r²SCAN+U relaxation (16 atoms, 60 k-points, spin-polarised, 7 steps): 6 s on one H100 GPU.", "r²SCAN+U relaxation, 2 runs (16 atoms): 8 s (72 k-points, 2 steps) and 56 s (60 k-points, 12 steps) on 4 vCPUs.", "r²SCAN+U relaxation, 2 runs (spin-polarised): 9 s (16 atoms, 60 k-points, 6 steps) and 53 s (32 atoms, 48 k-points, 7 steps) on 16 vCPUs.", "r²SCAN+U single point with band energies, 2 runs (32 atoms, 120 k-points, spin-polarised): 29 s (bands at 90 k-points) and 68 s (bands at 131 k-points) on 16 vCPUs.", "Together these used 2.1 vCPU-hours and 6 s of an H100."]}}